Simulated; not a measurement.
{"formula": "Rb2Ni(H2P2O7)2·2H2O", "space_group": "P-1", "property": "magnetic ordering temperature, exchange couplings and magnons", "method": {"name": "r²SCAN+U (U = 2.4 eV on Ni) fit to collinear orders' energies, with a classical Monte Carlo", "program": "The DFT code and UppASD 6.0.2", "known_error": "On oxides and fluorides with a U it was mostly too low, and came within a quarter of the measured ordering temperature for 7 of 9 in our first test but only 1 of 11 in a second, where it gave 0.1 to 2 times the measured one, and it was far too high for a ferromagnetic iodide."}, "notes": ["These values belong to the calculated collinear order, which may well not be the real one, and another order would have others.", "The couplings are from the energies of collinear orders, with the relaxed crystal held. 14 runs were made, in cells of up to 62 atoms. The k-meshes have 12 to 18 points.", "The model leaves out anisotropy, which can hold a collinear order against a small gain.", "The Curie–Weiss temperature is much rougher than an ordering temperature, and can have the wrong sign where couplings compete.", "A coupling's neighbours are the number of such pairs that an atom of its first site has, on average.", "With the same couplings, quantum spins S would have mean-field and Curie–Weiss temperatures (S + 1)/S times as large as these classical ones.", "With a U the couplings and magnons may still be too strong. Classical spins order too low, which can hide that in the temperature.", "The remaining notes are on the crystal's structure and ground state.", "In our tests on oxides of divalent Mn or Ni, the gap in r²SCAN with a U was mostly too narrow, by up to 1.8 eV.", "r²SCAN+U can choose the wrong magnetic order, or give one to a crystal that really has none."], "caution": "Some of these results are doubtful; see the notes after them.", "structure": {"cell": {"a": 6.935, "b": 7.334, "c": 7.705, "alpha": 81.6, "beta": 70.6, "gamma": 85.56}, "sites": [["Rb", "2i", 0.4041, 0.7805, 0.2071], ["Ni", "1a", 0, 0, 0], ["H", "2i", 0.1159, 0.3198, 0.7957], ["H", "2i", 0.1184, 0.1838, 0.6535], ["H", "2i", 0.2363, 0.466, 0.0452], ["H", "2i", 0.4202, 0.233, 0.4196], ["P", "2i", 0.1517, 0.2326, 0.2604], ["P", "2i", 0.2635, 0.6974, 0.7443], ["O", "2i", 0.0513, 0.2115, 0.7808], ["O", "2i", 0.0899, 0.7332, 0.6444], ["O", "2i", 0.1878, 0.1151, 0.1075], ["O", "2i", 0.2301, 0.155, 0.4166], ["O", "2i", 0.2447, 0.4267, 0.1758], ["O", "2i", 0.2379, 0.504, 0.8464], ["O", "2i", 0.2548, 0.8481, 0.8595], ["O", "2i", 0.4566, 0.7088, 0.5675]], "relaxed_in": "r²SCAN+U (U = 2.4 eV on Ni)", "starting_structure": "a calculated one from the Materials Project"}, "values": {"curie_temperature_K": null, "mean_field_temperature_K": null, "curie_weiss_temperature_K": -0.34, "model_keeps_the_order": false, "magnon_bandwidth_meV": null, "mean_spins_with_what_they_induce_μB": {"Ni": 2.0}, "chief_couplings": [{"pair": "Ni–Ni", "distance_Å": 6.94, "neighbours": 2, "J_meV": 0.0}, {"pair": "Ni–Ni", "distance_Å": 7.33, "neighbours": 2, "J_meV": -0.01}, {"pair": "Ni–Ni", "distance_Å": 7.71, "neighbours": 2, "J_meV": -0.03}, {"pair": "Ni–Ni", "distance_Å": 8.48, "neighbours": 2, "J_meV": 0.0}]}, "ground_state": {"method": "r²SCAN+U", "program": "dft", "energy_above_hull_meV_per_atom": 0, "magnetic_order": "ferromagnetic", "kind_of_order_is_decided_in_this_method": false}, "notes_on_the_results": {"notes": ["They are fitted to E = −Σ J e·e over pairs of unit vectors, so a positive J favours parallel spins. There are 4 couplings, out to 8.5 Å, which take in those of longer bonds. The fit misses the energies by 0.00 meV per spin, where those energies span 0.08 meV per spin. One of the orders lies 0.08 meV per spin below the calculated order.", "All of one atom's couplings add up to: Ni −0.09 meV.", "Cooled in UppASD, the model ends in another collinear order, 0.09 meV per spin below this order. In that state the Ni–Ni pairs at 7.33 Å that are parallel in this order have a mean cosine of −1.00, and the Ni–Ni pairs at 7.71 Å that are parallel in this order have a mean cosine of −1.00.", "In a classical Monte Carlo (UppASD) the cooled state orders at 0.16 K, against 0.31 K in mean field. Since that state isn't the collinear order that was calculated, neither of its temperatures is given as a value.", "The remaining notes are on the crystal's structure and ground state.", "The magnetic order is undecided, since the lowest states are too close to rank with confidence.", "The gap depends on the order: in r²SCAN+U and on the same k-points, another state, with opposed spins and no net moment, has a gap that is 0.05 eV wider."]}, "run_times": {"this_property": ["r²SCAN+U single point, 14 runs (62 atoms, spin-polarised): from 13 s to 27 s (both of those: 18 k-points) on 16 vCPUs (AMD EPYC), summing to 4.7 min.", "UppASD, classical Heisenberg Monte Carlo temperature scan with the model's ground state (1 spin and 4 couplings per cell, supercells of some thousands of spins): 28 s on 16 vCPUs (AMD EPYC).", "Together these used 82 vCPU-minutes."]}}